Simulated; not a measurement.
{"formula": "Ca2Fe22O33", "space_group": "P1", "property": "relaxed structure and formation energy", "method": {"name": "r²SCAN+U (U = 2.5 eV on Fe)", "program": "dft", "known_error": "On oxides and halides with a U in our tests, it missed measured formation enthalpies by 0.03 eV per atom and volumes by 1% on average. Its competing phases and elements may have used any of our builds. Put on one zero, their energies agreed within 0.13 meV per atom in nine of ten, but about one magnetic run in fifty ended in another state."}, "notes": ["DFT took every step of the relaxation. No distortion of lower symmetry was looked for, except any that an order of spins or orbitals brings, so the crystal may be unstable against one.", "The hull is built from a list of measured and predicted phases of these elements, in the same method. Most of those were relaxed by a learned potential and then loosely by DFT, which in a few left the potential's cell as it was.", "The energies of the metals with a U, and of O₂, F₂ and Cl₂, each have a shift that is fitted to measured formation enthalpies.", "A label such as Ca1 counts that element's sites, in the structure's order.", "The formation energy is relative to fcc Ca, Fe's fitted energy and O₂'s fitted energy.", "In our tests on oxides, the gap in r²SCAN with a U missed measured ones by 0.5 eV on average, and was about as often too wide as too narrow.", "r²SCAN+U can choose the wrong magnetic order, or give one to a crystal that really has none.", "With a U, an order of the d orbitals can distort a crystal far more than it really does."], "caution": "Some of these results are doubtful; see the notes after them.", "values": {"formation_energy_eV_per_atom": -1.779, "energy_above_hull_meV_per_atom": 18, "band_gap_eV": 0.62, "gap_is_direct": false, "least_direct_gap_eV": 0.69, "density_g_per_cm3": 4.82, "volume_Å3_per_atom": 11.1, "magnetic_order": "ferrimagnetic", "kind_of_order_is_decided_in_this_method": true, "net_moment_μB_per_formula_unit": 28.0, "dimensions_of_bonding": 3, "is_polar": true, "nearest_neighbours_Å": {"Fe–O": 1.88, "Ca–O": 2.29}, "neighbours": {"Ca1 and Ca2": "7 O (6 at 2.29 to 2.51 and 1 at 3.02 to 3.04 Å)", "Fe1, Fe4, Fe10, Fe11, Fe13, Fe15, Fe16 and Fe22": "6 O at 1.94 to 2.12 Å [FeO₆ octahedron, angles 85 to 100°]", "Fe2, Fe6 and Fe20": "6 O at 2.04 to 2.15 Å [FeO₆ octahedron, angles 85 to 95°]", "Fe3": "5 O (1 at 2.03, 2 at 2.08 and 2 at 2.11 Å) [FeO₅ trigonal bipyramid]", "Fe5, Fe12, Fe14 and Fe21": "4 O at 1.88 to 1.92 Å [FeO₄ tetrahedron]", "Fe7, Fe8, Fe18 and Fe19": "5 O at 1.90 to 2.19 Å [FeO₅ trigonal bipyramid]", "Fe9 and Fe17": "6 O at 1.99 to 2.11 Å [FeO₆ octahedron, angles 78 to 103°]", "O1, O3, O8, O10, O11, O14, O16, O21, O23, O26, O27 and O29": "3 Fe at 1.90 to 2.11 Å and 1 Ca at 2.29 to 2.51 Å", "O2": "3 Fe (1 at 1.95, 1 at 1.97 and 1 at 2.03 Å) and 2 Ca at 3.02 and 3.04 Å", "O4, O5, O6, O9, O12, O13, O15, O18, O19, O22, O24, O25, O28, O31, O32 and O33": "4 Fe at 1.88 to 2.19 Å", "O7, O17, O20 and O30": "4 Fe at 1.90 to 2.15 Å"}, "shortest_distances_of_other_pairs_Å": {"Fe–Fe": 2.94, "Ca–Fe": 3.42}, "lowest_mixture_of_other_formulas": [{"formula": "Fe3O4", "space_group": "Imma", "share_of_atoms": 0.491, "formation_energy_eV_per_atom": -1.65, "structure_is_from": "the Materials Project"}, {"formula": "Fe2O3", "space_group": "R-3c", "share_of_atoms": 0.263, "formation_energy_eV_per_atom": -1.703, "structure_is_from": "the Materials Project"}, {"formula": "CaFe2O4", "space_group": "Pnma", "share_of_atoms": 0.246, "formation_energy_eV_per_atom": -2.192, "structure_is_from": "the Materials Project"}], "energy_above_that_mixture_meV_per_atom": 18}, "measured": ["The calculation began from the structure of COD 1534613 (Kristallografiya 35, 1105, 1990).", "Measured on Ca2Fe22O33 (R32): volume 11.45 Å³/atom (diffraction)."], "structure": {"cell": {"a": 5.932, "b": 5.941, "c": 20.951, "alpha": 82.11, "beta": 82.01, "gamma": 60.18}, "sites": [["Ca", "1a", 0, 0, 0], ["Ca", "1a", 0.0928, 0.0908, 0.7069], ["Fe", "1a", 0.0464, 0.045, 0.3534], ["Fe", "1a", 0.0462, 0.5451, 0.3534], ["Fe", "1a", 0.0471, 0.3648, 0.8533], ["Fe", "1a", 0.1363, 0.6126, 0.591], ["Fe", "1a", 0.1624, 0.155, 0.5034], ["Fe", "1a", 0.2534, 0.2545, 0.2353], ["Fe", "1a", 0.342, 0.3434, 0.9673], ["Fe", "1a", 0.3865, 0.7022, 0.8534], ["Fe", "1a", 0.4226, 0.4248, 0.7117], ["Fe", "1a", 0.4493, 0.474, 0.117], ["Fe", "1a", 0.4751, 0.9578, 0.1156], ["Fe", "1a", 0.5148, 0.5186, 0.44], ["Fe", "1a", 0.5463, 0.0453, 0.3534], ["Fe", "1a", 0.5779, 0.5716, 0.2668], ["Fe", "1a", 0.6209, 0.6383, 0.59], ["Fe", "1a", 0.6416, 0.1319, 0.591], ["Fe", "1a", 0.6699, 0.6643, 0.9951], ["Fe", "1a", 0.7089, 0.0416, 0.8536], ["Fe", "1a", 0.7515, 0.7466, 0.7395], ["Fe", "1a", 0.8394, 0.8353, 0.4716], ["Fe", "1a", 0.9301, 0.9352, 0.2035], ["Fe", "1a", 0.9567, 0.4532, 0.1158], ["O", "1a", 0.0054, 0.407, 0.9521], ["O", "1a", 0.0472, 0.0232, 0.8529], ["O", "1a", 0.0868, 0.4587, 0.7546], ["O", "1a", 0.1098, 0.6006, 0.1727], ["O", "1a", 0.1185, 0.1164, 0.174], ["O", "1a", 0.1844, 0.7017, 0.408], ["O", "1a", 0.1993, 0.1789, 0.4105], ["O", "1a", 0.2834, 0.7446, 0.6435], ["O", "1a", 0.311, 0.312, 0.0636], ["O", "1a", 0.3122, 0.2786, 0.6435], ["O", "1a", 0.3446, 0.8094, 0.0634], ["O", "1a", 0.3935, 0.3715, 0.8621], ["O", "1a", 0.3939, 0.9064, 0.2992], ["O", "1a", 0.4025, 0.6401, 0.9503], ["O", "1a", 0.4032, 0.3804, 0.2953], ["O", "1a", 0.4559, 0.685, 0.7566], ["O", "1a", 0.4848, 0.4805, 0.532], ["O", "1a", 0.4948, 0.9774, 0.5349], ["O", "1a", 0.5976, 0.1184, 0.1719], ["O", "1a", 0.6079, 0.6099, 0.1748], ["O", "1a", 0.6355, 0.0072, 0.9506], ["O", "1a", 0.689, 0.7101, 0.4115], ["O", "1a", 0.6914, 0.0838, 0.7564], ["O", "1a", 0.6989, 0.1838, 0.4077], ["O", "1a", 0.7025, 0.7267, 0.8451], ["O", "1a", 0.7475, 0.3093, 0.6437], ["O", "1a", 0.7796, 0.3452, 0.0636], ["O", "1a", 0.7815, 0.7786, 0.6433], ["O", "1a", 0.8102, 0.7813, 0.0628], ["O", "1a", 0.8932, 0.9115, 0.2963], ["O", "1a", 0.9082, 0.3882, 0.2988], ["O", "1a", 0.9765, 0.4898, 0.5342], ["O", "1a", 0.9791, 0.9687, 0.5328]], "relaxed_in": "r²SCAN+U (U = 2.5 eV on Fe)", "before_relaxation": {"source": "a measured one from the Crystallography Open Database", "space_group": "R32", "cell": {"a": 6.028, "c": 62.224}, "sites": [["Ca", "6c", 0, 0, 0.0478], ["Fe", "6c", 0, 0, 0.117], ["Fe", "6c", 0, 0, 0.2061], ["Fe", "6c", 0, 0, 0.2956], ["Fe", "6c", 0, 0, 0.3788], ["Fe", "6c", 0, 0, 0.4707], ["Fe", "9d", 0.6667, 0, 0], ["Fe", "9e", 0.5, 0, 0.5], ["Fe", "18f", 0, 0.5, 0.0878], ["O", "3a", 0, 0, 0], ["O", "6c", 0, 0, 0.1478], ["O", "6c", 0, 0, 0.2634], ["O", "6c", 0, 0, 0.3333], ["O", "6c", 0, 0, 0.4408], ["O", "18f", 0, 0.5, 0.1478], ["O", "18f", 0, 0.5001, 0.5592], ["O", "18f", 0, 0.5001, 0.7366], ["O", "18f", 0, 0.6667, 0.0317]]}}, "notes_on_the_results": {"notes": ["An atom of Fe has a shortest bond of 2.04 Å, against 2.18 in the starting structure.", "The crystal's relaxation began in space group R32 with 57 atoms in the primitive cell, and didn't keep that symmetry.", "Through its 7 O, each Ca shares edges with 6 Fe, and corners with 1 Ca and 9 Fe. Through its 4 to 6 O, each Fe shares edges with 0 to 3 Ca and 0 to 6 Fe, and corners with 0 to 3 Ca and 4 to 12 Fe (Fe–O–Fe 114 to 127°).", "Started from a learned potential's guess instead, DFT ends with 5 of the 57 atoms over 0.15 Å from the places that are given, by up to 0.25 Å for O. That is 589 meV higher for all 57 atoms together, or 10 meV per atom.", "Another structure of this formula, one from the Materials Project in space group C2, is level with the crystal, and has nearly the same volume.", "Occupations of the d shells' natural orbitals, out of 1 for each spin, with U = 2.5 eV on Fe: Fe21, majority 0.99 × 5 and minority 0.22, 0.21, 0.20, 0.14, 0.13; Fe5, majority 0.99 × 5 and minority 0.22, 0.21, 0.20, 0.14, 0.13; Fe20, majority 1.00 × 2, 0.99, 0.98 × 2 and minority 0.94, 0.15, 0.10, 0.04 × 2; Fe6, majority 1.00 × 2, 0.99, 0.98 × 2 and minority 0.94, 0.15, 0.10, 0.04 × 2. Other sites are left out.", "The electrons with a U may settle in several states, and this is the lowest that a search found in this cell. The orbitals with a U have less symmetry than the starting structure, and the atoms were free to follow.", "The band gap is indirect, from the zone-boundary point k = (0, 0.5, 0) to Γ. Both edges of the gap belong to the minority spin. The least direct gap within one spin lies at the zone-boundary point k = (0, 0.5, 0). Here k is in the reciprocal axes of the conventional cell."]}, "run_times": {"relaxation_and_ground_state": ["The learned potential PET-OMat, first guess at the structure, which DFT may not use (57 atoms): 14 s on 4 vCPUs (Intel Xeon).", "r²SCAN+U single point, with its SCF unconverged, 5 runs (57 atoms, 16 k-points, spin-polarised): 12 to 44 min each on 4 vCPUs (Intel Xeon), summing to 2.2 h.", "r²SCAN+U single point, with its SCF unconverged, 7 runs (spin-polarised, light settings): from 12 min (57 atoms, 48 k-points) to 85 min (114 atoms, 24 k-points) on 16 vCPUs (AMD EPYC), summing to 3.7 h.", "r²SCAN+U single point, 58 runs (spin-polarised): from 3.4 min (57 atoms, 16 k-points, light settings) to 78 min (114 atoms, 24 k-points, light settings) on 16 vCPUs (AMD EPYC), summing to 14 h.", "r²SCAN+U single point (57 atoms, 16 k-points, spin-polarised): 2.4 min on one H100 GPU.", "r²SCAN+U single point, 2 runs (57 atoms, 16 k-points, spin-polarised): 10 to 29 min each on 4 vCPUs (Intel Xeon).", "r²SCAN+U single point, 11 runs (spin-polarised, light settings): from 13 min (57 atoms, 48 k-points) to 1.7 h (114 atoms, 24 k-points) on 32 vCPUs, summing to 6.1 h.", "r²SCAN+U search for the lowest filling of the orbitals, 2 runs (57 atoms, 16 k-points, spin-polarised, light settings): 29 to 46 min each on 32 vCPUs (AMD EPYC).", "r²SCAN+U search for the lowest filling of the orbitals, 6 runs (57 atoms, 9 k-points, spin-polarised, light settings): 3.0 to 43 min each on 16 vCPUs, summing to 1.9 h.", "r²SCAN+U relaxation, 3 runs (57 atoms, spin-polarised): from 7.5 min (25 k-points, 13 steps) to 11 min (80 k-points, 8 steps) on 16 vCPUs (AMD EPYC), summing to 27 min.", "r²SCAN+U single point (57 atoms, 16 k-points, spin-polarised): 2.1 min on 4 vCPUs (AMD EPYC 9R45).", "r²SCAN+U single point, 4 runs (57 atoms, 16 k-points, spin-polarised): 5.0 to 8.5 min each on 4 vCPUs, summing to 26 min.", "r²SCAN+U single point, 116 runs: from 36 s (57 atoms, 16 k-points, spin-polarised, light settings) to 21 min (114 atoms, 24 k-points, spin-polarised, light settings) on 16 vCPUs (AMD EPYC), summing to 9.0 h.", "r²SCAN+U single point, 2 runs (57 atoms, 48 k-points, spin-polarised, light settings): 6.2 to 6.5 min each on 32 vCPUs (Intel Xeon).", "r²SCAN+U relaxation, 10 runs (57 atoms, spin-polarised): from 5.8 min (70 k-points, 2 steps) to 75 min (80 k-points, 29 steps) on 16 vCPUs, summing to 3.2 h.", "r²SCAN+U relaxation (57 atoms, 64 k-points, spin-polarised, 8 steps): 3.7 min on one H100 GPU.", "r²SCAN+U relaxation, 2 runs (57 atoms, spin-polarised): 19 min (150 k-points, 2 steps) and 3.5 h (30 k-points, 15 steps) on 32 vCPUs (AMD EPYC).", "r²SCAN+U relaxation, with its SCF unconverged (57 atoms, 30 k-points, spin-polarised): 20 min on 16 vCPUs (AMD EPYC).", "r²SCAN+U single point with band energies, 2 runs (57 atoms, 70 k-points, spin-polarised): 3.3 min (bands at 14 k-points) and 7.4 min (bands at 132 k-points) on 16 vCPUs (AMD EPYC).", "Together these used 894 vCPU-hours and 6.1 min of an H100."]}}